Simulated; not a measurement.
{"formula": "Fr2Fe2Cl7", "space_group": "Cm", "property": "effective masses", "method": {"name": "r²SCAN+U+rVV10 without spin–orbit coupling or phonons, as the bare bands' conductivity masses, averaged over each edge's carriers at 300 K", "program": "The DFT code and BoltzTraP2 26.3.1"}, "notes": ["A carrier's mass is the harmonic mean over directions.", "The distance to the next band is the least at one k-point, among the states within 0.1 eV of the edge.", "The moments are held in their order, which a real crystal may have lost at 300 K. Another order, even of nearly the same energy, can halve or double a heavy mass.", "Values are capped at 50 mₑ. A heavier mass is only rough, and the interpolation's noise can make it far too light.", "These masses can depend strongly on the U, and with the same U two codes differed by a quarter in one of our tests. Real carriers in such a crystal may hop as small polarons, which are left out.", "The remaining notes are on the crystal's structure and ground state.", "Nearly all the compounds of Fr from which the hull is built are copies of like elements' compounds, so a missing competing phase is likelier than usual.", "In our tests on five chlorides and bromides, the gap in r²SCAN with a U was up to 1.5 eV too narrow.", "r²SCAN+U+rVV10 can choose the wrong magnetic order, or give one to a crystal that really has none.", "With a U, an order of the d orbitals can distort a crystal far more than it really does."], "caution": "Some of these results are doubtful; see the notes after them.", "structure": {"cell": {"a": 11.624, "b": 12.383, "c": 6.132, "beta": 120.73}, "sites": [["Fr", "4b", 0, 0.2043, 0], ["Fe", "2a", 0.238, 0, 0.6139], ["Fe", "2a", 0.7162, 0, 0.3433], ["Cl", "2a", 0.262, 0, 0.2754], ["Cl", "2a", 0.5032, 0, 0.0263], ["Cl", "2a", 0.7279, 0, 0.7132], ["Cl", "4b", 0.1837, 0.1643, 0.6886], ["Cl", "4b", 0.3131, 0.3512, 0.3157]], "relaxed_in": "r²SCAN+U+rVV10 (U = 2.5 eV on Fe)", "starting_structure": "a guess, made by putting other elements into another crystal's structure, with its cell estimated from like compounds, by learned potentials and a fit to DFT's volumes"}, "values": {"electron_mass_mₑ": "over 50", "electron_masses_by_direction_mₑ": {"at 21° from [101]": "over 50", "along b": "over 50", "at 17° from [10−1]": "over 50"}, "electron_density_of_states_mass_mₑ": 18, "effective_density_of_conduction_states_at_300_K_per_cm3": 1.9e+21, "distance_to_the_next_conduction_band_of_its_spin_eV": 0.17, "hole_mass_mₑ": "over 50", "hole_masses_by_direction_mₑ": {"at 25° from the normal to the ab plane": "over 50", "at 5° from [10−1]": "over 50", "along b": "over 50"}, "hole_density_of_states_mass_mₑ": 21, "effective_density_of_valence_states_at_300_K_per_cm3": 2.5e+21, "distance_to_the_next_valence_band_of_its_spin_eV": 0.91}, "ground_state": {"method": "r²SCAN+U+rVV10", "program": "dft", "energy_above_hull_meV_per_atom": 102, "magnetic_order": "antiferromagnetic", "kind_of_order_is_decided_in_this_method": false}, "notes_on_the_results": {"notes": ["Electrons: 250 mₑ at 21° from [101], 850 along b and 920 at 17° from [10−1], with a harmonic mean of 480. Their density-of-states mass, with all bands and valleys, is 17.7 mₑ. At the edge's own wavevector, the next band of its spin lies 0.20 eV higher. Among the states within 0.1 eV of the edge, that vertical distance falls to about 0.17 eV.", "Holes: 3300 mₑ at 25° from the normal to the ab plane, 27000 at 5° from [10−1] and over 100000 along b, with a harmonic mean of 8700. Their density-of-states mass, with all bands and valleys, is 21.3 mₑ. At the edge's own wavevector, the next band of its spin lies 0.93 eV lower. Among the states within 0.1 eV of the edge, that vertical distance falls to about 0.91 eV.", "The magnetic cell is twice as large as the crystal's primitive cell. That folds the bands, so the next band can be the same one, brought from another wavevector.", "The remaining notes are on the crystal's structure and ground state.", "The crystal's relaxation began in space group C2/m with 11 atoms in the primitive cell, and didn't keep that symmetry.", "The magnetic order is undecided, since the lowest states are too close to rank with confidence."], "on_the_method": {"known_error": "We have no test on magnets or on bands as narrow as its electrons' and holes', whose masses depend strongly on the functional and the U, and whose real carriers often hop as small polarons."}}, "run_times": {"this_property": ["r²SCAN+U+rVV10 single point with band energies, 5 runs (22 atoms, 63 k-points, spin-polarised): from 2.7 min (bands at 32 k-points) to 15 min (bands at 320 k-points) on 16 vCPUs (Intel Xeon), summing to 43 min.", "BoltzTraP2, band interpolation and Boltzmann transport (22 atoms, 12 bands, 32 irreducible k-points): 5 s on 4 vCPUs (AMD EPYC).", "Together these used 12 vCPU-hours."]}}